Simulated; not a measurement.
{"reaction": "IrH(PF3)4 → Ir(PF3)4 + H", "what": "Loss of H from hydridotetrakis(trifluorophosphine)iridium as a radical, in the gas", "ligands": {"PF3": "trifluorophosphine"}, "about": "Each species is calculated as one uncharged molecule in vacuum, in its lowest form found, whatever its form in a real solid, liquid or vapour. Molecules are chosen to fill series, and some have never been made.", "method": {"program": "The DFT code, in Gaussian basis sets, with all electrons and scalar relativity (X2C).", "structures": "Shapes, conformers and spins were searched with the learned potential OrbMol-v2. The lowest few of each spin were then relaxed in PBE0-D3(BJ), which also gave the harmonic vibrations. That used x2c-TZVPPall on C and H, and the energies' basis on other atoms.", "energies": "Single points on those structures, each with a search for lower electronic states, in x2c-TZVPPall (quadruple zeta from K on) with added diffuse functions, and with no counterpoise correction. Open shells are unrestricted, and so is a singlet where that lowers it. Each species has the spin that is lowest in ωB97M-V, which is the main method. ωB97M(2) is a double hybrid. Its second-order term can fail badly for a partly filled d shell, above all in the first row.", "thermal_terms": "An ideal gas at 1 bar, of rigid rotors with PBE0-D3(BJ)'s unscaled harmonic vibrations. The entropy of modes under about 100 cm⁻¹ is damped by Grimme's formula. Only one conformer counts, so entropies and free energies of floppy molecules are rough. All the methods share these terms, and the spin–orbit shift.", "charges_and_bond_orders": "Intrinsic charges and spin populations come from the DFT code's own form of intrinsic atomic orbitals, and bond orders are Wiberg–Mayer indices in similar orbitals.", "spin_orbit_coupling": "Its shift is that of self-consistent two-component PBE0, in a triple-zeta basis with spin–orbit core potentials on heavy atoms. A light degenerate radical has its first-order lowering instead, and a free F, Cl or Br atom has its hydride's shift plus that lowering (an atom's from the DFT code's built-in PBE atom)."}, "check_against_measurements": "This reaction counts as unchecked, as the check had too few cases like it. On 30 measured transition metals' bond enthalpies (nearly all to F, Cl or methyl, and none of them to Zr or Hf), ωB97M-V is off by a mean of 18 kJ/mol (4.8%), and passes the marks that were set beforehand.", "check_of_the_search": "Of 139 random reactions that were searched again, with 2.5 times the effort and other random starts, 0 of 263 species and 2 of 32 saddles came out over 4 kJ/mol lower. The largest fall in a barrier was 41 kJ/mol (13%). The reaction enthalpies moved by a mean of 0.1 kJ/mol (0.04%). That leaves out 1 whose repeat hadn't ended.", "products_less_reactants": {"enthalpy_at_298_K_kJ_per_mol": {"ωB97M-V": 356.1, "PBE0-D3(BJ)": 338.4, "r²SCAN-D4": 337.3, "ωB97M(2)": 357.4}, "agreement": "The 4 values agree on its sign. They span 20 kJ/mol, or 6% of ωB97M-V's.", "its_parts_kJ_per_mol": {"ωB97M-V electronic energy": 372.5, "spin–orbit shift": -0.4, "PBE0-D3(BJ) zero-point energy": -22.6, "heating to 298 K": 6.5}, "PBE0-D3(BJ)_entropy_at_298_K_J_per_mol_K": 141, "ωB97M-V_Gibbs_energy_at_1_bar_kJ_per_mol": {"298 K": 314, "500 K": 285, "700 K": 256}, "D3(BJ)_dispersion's_part_of_PBE0's_value_kJ_per_mol": 4.8}, "the_broken_bond_in_PBE0-D3(BJ)": {"ligand": "H", "distances_Å": {"Ir–H": 1.625}, "bond_order": 0.52, "relaxed_force_constant_N_per_m": 266, "ligand's_intrinsic_charge_e": -0.17, "ligand's_Bader_charge_e": -0.13, "electronic_energy_to_part_the_unrelaxed_fragments_kJ_per_mol": 364, "their_relaxation_afterwards_kJ_per_mol": {"the rest": -9, "the ligand": 0}}, "ceilings_on_the_rate": {"method": "A rough ceiling, as no path was searched: the equilibrium constant, times the rate at which the two products would rejoin if every collision of hard spheres 5 Å across did so, and at most kT/h. A barrier to rejoining, a change of spin or the need to line up makes the real rate lower, perhaps by powers of ten. It's the forward rate alone, in the high-pressure limit, so a small molecule at a reactor's pressure can be far slower, and a surface far faster. The rates aren't checked against measurements, and an error of 10 kJ/mol changes one 8-fold at 300 °C. The methods share their entropies, whose error can be tenfold too, and isn't in the spread.", "200 °C": {"log10_of_the_rate_per_s": {"ωB97M-V": -21.3, "PBE0-D3(BJ)": -19.4, "r²SCAN-D4": -19.3, "ωB97M(2)": -21.5}, "spread_across_methods_in_powers_of_ten": 2.2, "in_ωB97M-V": {"set_by": "the products' parting", "ΔH_kJ_per_mol": 358, "log10_of_the_prefactor_of_exp(−ΔH/RT)_per_s": 18.2}}, "300 °C": {"log10_of_the_rate_per_s": {"ωB97M-V": -14.5, "PBE0-D3(BJ)": -12.9, "r²SCAN-D4": -12.8, "ωB97M(2)": -14.6}, "spread_across_methods_in_powers_of_ten": 1.8, "in_ωB97M-V": {"set_by": "the products' parting", "ΔH_kJ_per_mol": 359, "log10_of_the_prefactor_of_exp(−ΔH/RT)_per_s": 18.2}}, "400 °C": {"log10_of_the_rate_per_s": {"ωB97M-V": -9.7, "PBE0-D3(BJ)": -8.3, "r²SCAN-D4": -8.2, "ωB97M(2)": -9.8}, "spread_across_methods_in_powers_of_ten": 1.6, "in_ωB97M-V": {"set_by": "the products' parting", "ΔH_kJ_per_mol": 360, "log10_of_the_prefactor_of_exp(−ΔH/RT)_per_s": 18.2}}}, "species": [{"species": "IrH(PF3)4", "name": "hydridotetrakis(trifluorophosphine)iridium", "formula": "HF12IrP4", "spin": "singlet", "spins_tried": ["singlet", "triplet"], "starts_relaxed": {"by the learned potential": 22, "by DFT, until clearly higher": 4}, "in_PBE0-D3(BJ)": {"bonds_to_the_centre": [{"ligand": "H", "count": 1, "distances_Å": {"Ir–H": 1.625}, "bond_order": 0.52, "relaxed_force_constant_N_per_m": 266, "ligand's_intrinsic_charge_e": -0.17}, {"ligand": "PF3", "count": 1, "distances_Å": {"Ir–P": 2.228}, "bond_order": 0.65, "relaxed_force_constant_N_per_m": 254, "ligand's_intrinsic_charge_e": 0.11}, {"ligand": "PF3", "count": 3, "distances_Å": {"Ir–P": 2.204}, "bond_order": 0.65, "relaxed_force_constant_N_per_m": 257, "ligand's_intrinsic_charge_e": 0.01}], "angles_degrees": {"H–Ir–P": [82, 180], "P–Ir–P": [98, 118]}, "centre's_charge_e": {"intrinsic": 0.02, "Bader": -0.26}, "dipole_moment_D": 0.45, "highest_filled_level_eV": -7.84, "orbital_gap_eV": 7.05, "zero_point_energy_kJ_per_mol": 134.9, "entropy_at_298_K_J_per_mol_K": 625, "strongest_harmonic_infrared_bands_[cm⁻¹,km/mol]": [[517, 468], [873, 1165], [904, 479], [914, 746], [927, 626]], "atoms_Å": "Ir 0.000 0.000 0.000; H 0.901 -0.559 -1.232; F -2.774 0.617 1.619; P -1.233 0.767 1.690; F -1.161 2.275 2.046; F -1.005 0.182 3.108; F 3.039 -0.571 1.035; P 1.980 0.546 0.800; F 2.892 1.503 -0.022; F 2.091 1.259 2.182; F -2.008 2.255 -1.269; P -0.858 1.254 -1.597; F 0.071 2.228 -2.380; F -1.500 0.565 -2.836; F -1.293 -2.768 -1.139; P -0.623 -2.112 0.104; F 0.453 -3.212 0.342; F -1.653 -2.566 1.183"}}, {"species": "Ir(PF3)4", "name": "tetrakis(trifluorophosphine)iridium", "formula": "F12IrP4", "spin": "doublet", "⟨S²⟩_in_ωB97M-V": 0.754, "starts_relaxed": {"by the learned potential": 16, "by DFT, until clearly higher": 2}, "in_PBE0-D3(BJ)": {"bonds_to_the_centre": [{"ligand": "PF3", "count": 4, "distances_Å": {"Ir–P": 2.201}, "bond_order": 0.72, "relaxed_force_constant_N_per_m": 240, "ligand's_intrinsic_charge_e": 0.02}], "angles_degrees": {"P–Ir–P": [98, 135]}, "centre's_charge_e": {"intrinsic": -0.09, "Bader": -0.32}, "centre's_intrinsic_spin_population": 0.25, "dipole_moment_D": 0.0, "highest_filled_level_eV": -6.47, "orbital_gap_eV": 2.24, "zero_point_energy_kJ_per_mol": 112.4, "entropy_at_298_K_J_per_mol_K": 651, "strongest_harmonic_infrared_bands_[cm⁻¹,km/mol]": [[513, 542], [863, 168], [872, 1063], [890, 37], [911, 1849]], "atoms_Å": "Ir 0.000 0.000 0.000; F -0.044 1.363 -2.936; P 0.255 0.033 -2.186; F 1.632 -0.276 -2.846; F -0.616 -0.923 -3.051; F 1.207 -2.997 -0.205; P -0.021 -2.181 0.292; F -0.098 -2.736 1.744; F -1.133 -3.072 -0.336; F -2.067 2.017 1.478; P -1.629 0.527 1.381; F -1.526 0.235 2.907; F -3.028 -0.112 1.140; F 2.795 1.637 -0.165; P 1.395 1.621 0.514; F 1.027 3.116 0.278; F 1.853 1.751 1.996"}}, {"species": "H", "name": "hydrogen atom", "formula": "H", "smiles": "[H]", "spin": "doublet", "⟨S²⟩_in_ωB97M-V": 0.75}], "run_times": ["search over shapes, conformers and spins, with the learned potential OrbMol-v2, 2 runs (17 to 18 atoms): 56 to 158 s each on 4 vCPUs (AMD EPYC).", "PBE0-D3(BJ) relaxations and vibrations, in the DFT code, 2 runs (17 to 18 atoms): 901 to 2,022 s each on 16 vCPUs (AMD EPYC).", "single points in four functionals, with PBE0's charges and bond orders, in the DFT code, 2 runs (17 to 18 atoms): 118 to 125 s each on 16 vCPUs (AMD EPYC).", "PBE0-D3(BJ) relaxations and vibrations, in the DFT code (1 atoms): 4 s on 4 vCPUs (Intel Xeon).", "single points in four functionals, with PBE0's charges and bond orders, in the DFT code (1 atoms): 7 s on 4 vCPUs (Intel Xeon).", "PBE0 single points without and with spin–orbit coupling, in the DFT code, 2 runs (17 to 18 atoms): 26 to 566 s each on 8 vCPUs (AMD EPYC).", "PBE0 single points without and with spin–orbit coupling, in the DFT code (1 atoms): 3 s on 4 vCPUs (AMD EPYC).", "PBE0-D3(BJ) single points of the two unrelaxed fragments, in the DFT code (17 atoms): 21 s on 8 vCPUs (AMD EPYC)."]}